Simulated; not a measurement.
{"formula": "La2CuAg", "space_group": "Pmc2_1", "property": "Bader charges", "method": {"name": "r²SCAN, with Bader's analysis of the density", "program": "our DFT code", "known_error": "In our tests on over 100 crystals, our DFT code's and VASP's mean charges of an element differed by 0.01 e in the median, and by about 0.3 e at most, in perchlorates, where our DFT code's match a calculation with all the electrons."}, "notes": ["A Bader charge is not an oxidation state: in a salt it's usually smaller, and in an alloy it also counts how the atoms share the space.", "Our own script averages the atoms' charges, and gives any maximum of the density on a bond between two like atoms of a non-metal or metalloid to those atoms.", "Electrons between the atoms, as in an electride, count as an atom's unless the density has a maximum there."], "structure": {"cell": {"a": 4.804, "b": 5.83, "c": 7.642}, "sites": [["La", "2a", 0, 0.1441, 0], ["La", "2b", 0.5, 0.3844, 0.3607], ["Cu", "2a", 0, 0.3576, 0.6395], ["Ag", "2b", 0.5, 0.1174, 0.7108]], "relaxed_in": "r²SCAN", "starting_structure": "a calculated one from the Open Quantum Materials Database"}, "values": {"mean_charges_e": {"La": 1.18, "Cu": -1.13, "Ag": -1.23}, "mean_basin_volumes_Å3": {"La": 26.6, "Cu": 25.1, "Ag": 28.6}}, "ground_state": {"method": "r²SCAN", "program": "our DFT code", "energy_above_hull_meV_per_atom": 16, "magnetic_order": "none"}, "run_times": {"this_property": ["Our DFT code, r²SCAN single point with Bader charges (8 atoms, 400 k-points): 65 s on 4 vCPUs (AMD EPYC)."]}}